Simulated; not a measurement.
{"formula": "Ag2HgI4", "space_group": "P-42m", "property": "point defect", "of": {"defect": "Ag on Hg's site"}, "method": {"name": "r²SCAN+rVV10 supercell at one k-point, searched from several starting structures in PBEsol, corrected for its size, and set against HSE06's band edges", "program": "VASP 6.6.1, with our DFT code for the band edges and the permittivity, and pydefect 0.10.1 for the correction"}, "notes": ["Charges from +3 to −3 were calculated, in a supercell of 56 atoms whose images lie 12.7 Å apart. There, at one mean-value k-point, away from Γ, VASP relaxed 25 defect structures with PBEsol, and then, with r²SCAN+rVV10, the best at each charge that the defect held. A relaxation stops, often at its first step in the second functional, once it is predicted to gain under 4 meV more in the first or 8 meV in the second, and that gain is counted. One that runs out of steps may have up to 50 meV left. The size correction (after Kumagai and Oba) uses a static permittivity of 8.7 to 9.2 by axis.", "Where Ag has a partly filled d or f shell, its levels are less sure, since r²SCAN misplaces such a shell.", "The remaining notes are on the crystal's structure and ground state.", "r²SCAN+rVV10 puts Cu's and Ag's filled d levels too high, so such a compound's gap is typically 1 to 2 eV too narrow, and can close.", "With spin–orbit coupling a gap in r²SCAN+rVV10 is usually too narrow, so it needn't be nearer the real one than the gap without."], "caution": "Some of these results are doubtful; see the notes after them.", "values": {"host_band_gap_eV": 2.03, "stable_charges": [0, -1], "further_charges_may_be_stable": true, "transition_levels": [{"charges": "0/-1", "above_valence_band_eV": null, "below_conduction_band_eV": null}], "formation_energy_with_fermi_level_at_valence_band_top_eV": {"0": null, "-1": 1.39, "-2": 4.11, "-3": 5.91}, "formation_energy_with_fermi_level_in_mid_gap_eV": 0.38, "growth_for_these_energies": {"chemical_potentials_from_elements_at_0_K_eV": {"Ag": -0.13, "Hg": -0.18}, "in_equilibrium_with": ["the phases into which the crystal would decompose, in its place", "solid AgI from the Materials Project", "solid HgI₂ from the Materials Project", "solid HgI from the Materials Project"]}}, "structure": {"cell": {"a": 6.369, "c": 6.322}, "sites": [["Ag", "2e", 0.5, 0, 0], ["Hg", "1b", 0.5, 0.5, 0.5], ["I", "4n", 0.2319, 0.2319, 0.2668]], "relaxed_in": "r²SCAN+rVV10", "starting_structure": "a calculated one from the Materials Project"}, "ground_state": {"method": "r²SCAN+rVV10", "program": "our DFT code", "energy_above_hull_meV_per_atom": 9, "magnetic_order": "none"}, "notes_on_the_results": {"notes": ["Aligned by the mean electrostatic potential, HSE06's valence-band top lies 0.41 eV below r²SCAN+rVV10's, and its conduction-band bottom 0.28 eV above r²SCAN+rVV10's, whose gap is 1.34 eV with the supercell's settings. These values leave out spin–orbit coupling, which narrows the ground state's gap by 0.22 eV. Unless it is said below, a deep level stays put while those edges move, so its depth changes by that edge's shift.", "The level (0/−1) isn't settled: at a charge of 0, the search for a trapped hole found only one that has at most a quarter of its orbital on any one atom, and whose depth this method can't give. Such a carrier can still be a small polaron that one atom shares with its neighbours. By r²SCAN or r²SCAN+rVV10, with the self-interaction taken out, most that we examined had over two thirds of their orbital on seven atoms. It isn't known whether the defect can turn positive.", "At a charge of −1, it has 4 I at 2.81 Å, where Hg had 4 I at 2.83 Å.", "At a charge of −3 it or the atoms near it can rearrange, but the best such structure that was found misses being stable by 0.46 eV where it comes nearest: it has 4 I at 2.82 Å, where Hg had 4 I at 2.83 Å, and one Hg atom has moved 1.6 Å towards the defect's site, and two I have formed a bond of 3.31 Å.", "By these energies the crystal can't form from I₂ at 1000 K and 1 bar (−1.06 eV for I), so, of the growths that its competing phases allow, the one that needs the least of that gas is taken, whether or not it is the best. These energies put the crystal 9 meV per atom above its competing phases of other formulas, which is within the functional's error, so it is taken as level with them, which narrows the chemical potentials' range or fixes them.", "These further numbers aren't settled. A state at a charge of 0 isn't counted, since a carrier might trap itself more deeply. If it is counted, then by r²SCAN+rVV10's own states, at +3, +2, +1, 0, −1, −2 and −3, (0/−1) lies 0.23 eV above the valence-band top. A carrier in a wide orbital is counted from its band edge there, and moves with it from r²SCAN to HSE06. The energy of a hole in a wide orbital depends on the cell. At its one k-point, the perfect crystal's highest filled level lies 0.08 eV below the valence-band top. At a charge of 0 the search for a trapped hole found one that is bound by 0.55 eV, but only 23% of it lies on its leading atom. The distortion that traps the hole costs 0.17 eV, so that its light would peak at 1.31 eV.", "These numbers aren't settled, and are only for information. With the Fermi level at the valence-band top, the formation energy came out at 1.20 eV or less at a charge of 0. A bound isn't a run's energy, but that of the next charge with a weakly bound carrier added.", "With the Fermi level at the valence-band top, the formation energy is 2.03 eV at a charge of +3, 1.53 eV at +2 and 1.23 eV at +1. By these runs those charges are never stable, and in a larger cell the defect may not keep them.", "With the Fermi level less than 0.64 eV below the conduction-band bottom its energy is below zero, so it would form until it had pushed the Fermi level back.", "At a charge of −2, where it isn't stable, the last carriers may be the band's own, which only so small a cell holds near the defect. Only the nearest neighbours are listed, so longer bonds may be left out.", "Another form of this crystal is 4 meV per atom lower, so this one may be unstable to a distortion that this supercell can't hold."], "on_the_method": {"known_error": "This sort of defect wasn't checked systematically, but donors' levels deeper than 0.1 eV were 0.4 eV from measured ones on average, and anion vacancies' 0.6 eV; formation energies were 0.5 eV off for Schottky and Frenkel pairs, nearly all in halides, and a like calculation of neutral oxygen vacancies was 0.8 eV off."}}, "run_times": {"this_property": ["Our DFT code, r²SCAN single point, 2 runs (7 atoms): 8 s (36 k-points) and 16 s (150 k-points) on 4 vCPUs (AMD EPYC).", "Our DFT code, r²SCAN single point with band energies, 2 runs (7 atoms, 36 k-points): 8 s (bands at 3 k-points) and 19 s (bands at 46 k-points) on 4 vCPUs (AMD EPYC).", "Our DFT code, HSE06 single point with band energies (7 atoms, 54 k-points, bands at 2 k-points): 78 s on 16 vCPUs (Intel Xeon).", "Our DFT code, r²SCAN single point with band energies (7 atoms, 5×5×5 k-mesh, bands at 4 k-points): 14 s on 4 vCPUs (Intel Xeon).", "Our DFT code, r²SCAN DFPT Γ-point phonons, permittivity and Born charges with their ground state (7 atoms, 5×5×5 k-mesh, further k-points of its own for the field's response): 60 s on 16 vCPUs (Intel Xeon).", "pydefect, finite-size charge corrections, 36 runs: 2 to 4 s each on 4 vCPUs, summing to 86 s.", "Its runs, timed or not, include those on the perfect crystal, and any on an element, but not those behind its hull of competing phases."]}}